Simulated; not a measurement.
{"material": "amorphous Si₆₇Ba₃₃ oxide", "nominal_atomic_percent": {"Ba": 12.36, "O": 62.55, "Si": 25.09}, "how_its_cells_were_made": "The learned potential PET-MAD-S 1.6 cooled 6 melts of about 100 atoms (starting temperature 4000 to 4300 K) at 88 to 95 K/ps, with its pressure corrected to DFT's, to 45% of their starting temperature, and then to 300 K in a few ps. VASP, in r²SCAN+rVV10 without spin, then relaxed each glass's atoms and volume at 0 K. Springs kept the hot anions from pairing. So fast a quench leaves more disorder than a real glass has, and the composition may really crystallise or unmix.", "cell": "Number 2 of 6. One cell's values scatter about the glass's.", "atoms_in_the_cell": {"Ba": 13, "O": 63, "Si": 25}, "structure": {"method": "A learned potential's quench, last relaxed in r²SCAN+rVV10 by our DFT code.", "cubic_cell_side_angstrom": 11.536, "positions_angstrom": {"Ba": [[8.71, 7.34, 8.75], [9.39, 8.74, 1.26], [2.73, 2.3, 2.27], [0.93, 10.39, 10.93], [7.01, 2.46, 4.87], [2.89, 7.74, 2.58], [6.72, 5.26, 1.51], [10.19, 1.56, 0.8], [6.46, 4.16, 8.76], [10.95, 7.74, 4.37], [2.8, 2.79, 6.48], [10.78, 1.61, 4.49], [10.5, 10.47, 7.02]], "O": [[8.8, 3.23, 3.09], [2.22, 5.5, 6.6], [3.05, 0.77, 9.92], [6.07, 11.53, 6.65], [1.19, 6.69, 9.56], [6.18, 10.19, 1.4], [5.62, 4.56, 6.35], [9.67, 10.78, 10.92], [5.56, 0.9, 8.99], [0.13, 7.08, 7.2], [2.04, 7.71, 5.09], [1.92, 8.86, 8.17], [2.05, 5.37, 0.08], [6.44, 9.01, 6.23], [0.21, 9.33, 2.2], [3.14, 1.02, 4.74], [1.19, 6.04, 3.02], [4.42, 0.06, 2.72], [4.4, 10.17, 5.0], [9.82, 4.33, 0.94], [9.38, 5.98, 2.94], [0.02, 0.24, 9.02], [8.69, 6.5, 11.39], [11.52, 10.48, 4.61], [7.37, 2.08, 7.46], [9.06, 11.02, 2.58], [1.29, 1.89, 11.53], [11.02, 8.74, 9.15], [8.82, 11.48, 5.26], [11.53, 5.27, 5.24], [7.34, 9.67, 10.67], [0.52, 0.5, 2.45], [10.47, 4.93, 10.06], [3.96, 8.06, 9.54], [4.32, 9.89, 7.63], [6.95, 3.29, 11.45], [6.33, 6.83, 9.24], [0.0, 4.51, 7.72], [4.8, 10.46, 10.67], [8.86, 4.78, 8.05], [5.02, 1.39, 11.47], [1.46, 2.49, 8.87], [5.51, 8.01, 0.03], [10.33, 2.58, 8.9], [8.89, 8.01, 6.27], [7.57, 0.77, 11.08], [4.18, 6.19, 4.78], [6.72, 11.24, 3.81], [11.23, 3.89, 3.04], [7.95, 11.25, 8.69], [3.31, 3.39, 10.42], [1.93, 8.06, 0.17], [6.78, 6.77, 5.01], [6.03, 4.57, 3.78], [0.22, 1.62, 6.77], [3.89, 7.4, 7.04], [8.07, 9.04, 4.06], [6.58, 1.36, 1.87], [11.26, 6.6, 0.29], [4.14, 4.27, 1.3], [2.33, 10.32, 3.37], [1.9, 3.65, 4.29], [4.54, 5.7, 10.69]], "Si": [[3.52, 8.56, 8.08], [5.92, 9.58, 11.45], [1.25, 6.73, 11.21], [8.31, 10.71, 3.96], [10.01, 5.6, 11.46], [6.0, 11.46, 2.41], [8.23, 11.03, 10.31], [3.05, 6.75, 5.81], [3.52, 11.18, 4.08], [5.69, 5.49, 5.04], [6.82, 0.69, 7.93], [4.61, 0.47, 10.21], [0.66, 10.57, 3.15], [7.56, 8.14, 5.4], [0.58, 5.59, 6.71], [5.11, 7.13, 10.18], [9.73, 4.46, 2.62], [0.83, 4.76, 3.85], [0.66, 7.85, 8.57], [6.56, 1.82, 0.29], [2.21, 2.18, 10.27], [3.51, 4.67, 11.45], [5.31, 10.13, 6.34], [0.09, 1.69, 8.36], [10.2, 4.19, 8.64]]}}, "density": {"method": "The volume that VASP's r²SCAN+rVV10 gave after the learned potential's quench.", "known_error": "It was 4% from the measured density (root mean square) in 45 oxide glasses and dense films.", "g_per_cm3": 3.78}, "thermal_conductivity": {"method": "Calculated by the harmonic theory of Allen and Feldman, in r²SCAN+rVV10 without spin, by our plane-wave PAW DFT code. That relaxed the cell's atoms again at its volume, to 0.003 eV/Å, and found its force constants by perturbation theory, at 500 eV and Γ. They were interpolated to 4×4×4 wavevectors, with the long-ranged forces of the Born charges. A mode's diffusivity sums its couplings to the others by the heat flux, and we gave that sum's delta function a Gaussian's standard deviation of 1.2 meV, which is four spacings of the lower half of the modes. The modes have Bose–Einstein statistics, and the structure is frozen at every temperature. Anharmonicity, the long free paths of sound waves, any electrons' heat and a film's interfaces are left out.", "known_error": "It usually reads low, and it failed its check on films. For about 55 bulk oxide glasses at room temperature, it gave a median 0.8 of the measured value, and 0.65 to 1.1 for eight in ten. About a quarter of those were measured as diffusivities, which we multiplied by our own heat capacities. For 19 oxide and nitride films the median was 0.8 too, but that range was 0.5 to 1.6, and it predicted the changes between one laboratory's films no better than assuming none. In–Zn and In–Ga–Zn oxides read 0.45 to 0.75, and no oxide of Hf or Zr could be checked. Other temperatures are nearly unchecked, and the cold values can be much lower still, as Si₃N₄'s was at 100 K.", "cautions": ["Some of these results are doubtful; see the notes after them."], "at_300_k_w_per_m_k": 0.529, "along_x_y_and_z_at_300_k_w_per_m_k": [0.474, 0.519, 0.594], "by_temperature_w_per_m_k": {"100 K": 0.315, "150 K": 0.399, "200 K": 0.456, "250 K": 0.497, "300 K": 0.529, "400 K": 0.574, "500 K": 0.603, "600 K": 0.622}, "notes_on_the_results": {"cautions": ["In this cell, some interpolated modes away from Γ are imaginary, and are left out."]}}, "dielectric_response": {"method": "Perturbation theory in r²SCAN+rVV10 by our DFT code, on a shifted 2×2×2 mesh, with the ions' part from the harmonic modes at Γ. One soft mode can dominate that part in a cell.", "known_error": "These weren't themselves checked against measurements. In 356 oxide cells both constants were a median 2% above those of a method in VASP, whose static constant erred by about 25% against measured oxides. That one was 1.6 to 1.8 times too high for five of nine films with much La or Zr, and only 0.4 to 0.6 of the four highest measured constants, those of Nb₂O₅, SrTa₂O₆, LaLuO₃ and a bismuth borate.", "electronic_dielectric_constant": 2.69, "static_dielectric_constant": 10.4, "mean_born_charges_e": {"Ba": 2.63, "O": -1.8, "Si": 3.16}}, "run_times": ["r²SCAN+rVV10 relaxation, perturbation theory with a field and Allen–Feldman sums in our DFT code (101 atoms): 637 s on 16 vCPUs (AMD EPYC)."]}